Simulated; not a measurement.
{"formula": "CaCl2", "space_group": "Pbca", "property": "refractive index and optical absorption", "method": {"name": "r²SCAN by independent particles, moved to HSE06's gap, without excitons, local fields, phonons or spin–orbit coupling", "program": "dft", "known_error": "In our tests on 54 crystals with direct gaps over 1.2 eV, it missed the refractive index measured below the gap by 3% on average, while Abbe numbers were about a quarter too high, and absorption near the edge was often only half the measured."}, "notes": ["The onsets rest on HSE06's gap, which is too narrow in such halides, and leave out excitons, which lower a real edge and so take back part of that error. In our tests on five, that gap lay from 1.5 eV under the measured edge of absorption to 0.3 above it.", "Coordinates of k are in the reciprocal axes of the conventional cell.", "The remaining notes are on the crystal's structure and ground state.", "The gap of a halide in r²SCAN is typically 25 to 35% too narrow, by our tests."], "values": {"refractive_index_at_long_wavelengths": 1.72, "electronic_permittivity": 2.97, "refractive_index_at_589_nm": 1.75, "refractive_index_at_589_nm_by_polarisation": {"along a": 1.74, "along b": 1.75, "along c": 1.75}, "birefringence_at_long_wavelengths": 0.005, "birefringence_at_589_nm": 0.005, "abbe_number": 47, "onset_of_direct_absorption_at_1_per_μm_eV": 7.16, "onset_above_band_gap_eV": 0.06, "onset_of_direct_absorption_at_10_per_μm_eV": 7.41, "direct_absorption_at_589_nm_per_μm": 0, "efficiency_of_an_ideal_solar_cell_0.5_μm_thick_by_direct_absorption_percent": 0.0}, "measured": ["Measured on CaCl2 (hydrophilite, Pnnm): refractive index 1.605 (at 589 nm).", "Measured on CaCl2 (Pnnm): refractive index 1.52 (at 589 nm, 298 K).", "Measured on CaCl2 (phase not stated): refractive index 1.52 (orthorhombic)."], "structure": {"cell": {"a": 6.672, "b": 13.074, "c": 6.894}, "sites": [["Ca", "8c", 0.2291, 0.1127, 0.0442], ["Cl", "8c", 0.0008, 0.0286, 0.7371], ["Cl", "8c", 0.1468, 0.7067, 0.3826]], "relaxed_in": "r²SCAN", "starting_structure": "a calculated one from the Materials Cloud three-dimensional crystals database, as copied in the data set Massive Atomic Diversity"}, "ground_state": {"method": "r²SCAN", "program": "dft", "energy_above_hull_meV_per_atom": 6, "magnetic_order": "none"}, "notes_on_the_results": {"notes": ["Every transition is moved up by 0.92 eV, which makes the least direct gap 7.10 eV, as in HSE06. That is also its band gap.", "The transition across r²SCAN's least direct gap, at a point near k = (0, 0, 0.3), is forbidden or nearly so: its Kane energy 2|p|²/m is under 0.01 eV. The first transition at that point whose mean Kane energy is 1 eV or more lies 0.49 eV higher.", "Some polarisation reaches 1 per μm at 7.12 eV, and at 7.25 eV all of them do, a spread of 0.13 eV. By axis, it is first reached at 7.25 eV along a, 7.12 eV along b and 7.22 eV along c.", "Up to 14 eV, the mean ε₂, smoothed by 0.1 eV, has a peak of 5.6 at 8.4 eV.", "The remaining notes are on the crystal's structure and ground state.", "The crystal lies 6 meV per atom above another structure of this formula, one from the Materials Project in space group Pbcn."]}, "run_times": {"this_property": ["HSE06 single point with band energies (24 atoms, 8 k-points, bands at 7 k-points): 47 s on 16 vCPUs (Intel Xeon Platinum 8175M).", "r²SCAN single point with independent-particle optics (24 atoms, 36 k-points, 18-point k-mesh for the optics, 254 bands, k·p interpolation between the k-points): 2.3 min on 4 vCPUs (AMD EPYC).", "r²SCAN single point with independent-particle optics (24 atoms, 36 k-points, 1 k-point for the optics, 109 empty bands): 27 s on 4 vCPUs (AMD EPYC).", "Together these used 23 vCPU-minutes."]}}